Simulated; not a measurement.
{"formula": "KCeF5", "space_group": "Immm", "property": "spin–orbit splittings at the band edges", "method": {"name": "r²SCAN with spin–orbit coupling", "program": "dft", "known_error": "In our tests on 11 semiconductors with no atom heavier than tellurium, r²SCAN's split-off energies were typically 5% under the measured ones (in Carrier and Wei, arXiv:cond-mat/0403409), while its gaps are usually too narrow, and its spin splittings have had only one test against measurement (Sakano et al., arXiv:1205.3005)."}, "notes": ["The bands, and so the gap, were made self-consistent with spin–orbit coupling, with no atom moved.", "The crystal has an inversion, which with time reversal keeps every level twofold, so no band's spins are split.", "Coordinates of k are in the reciprocal axes of the conventional cell.", "The remaining notes are on the crystal's structure and ground state.", "The gap of a halide in r²SCAN is typically 25 to 35% too narrow, by our tests."], "structure": {"cell": {"a": 4.542, "b": 7.434, "c": 9.381}, "sites": [["K", "2a", 0, 0, 0], ["Ce", "2c", 0.5, 0.5, 0], ["F", "2d", 0.5, 0, 0.5], ["F", "4h", 0, 0.287, 0.5], ["F", "4i", 0, 0, 0.2758]], "relaxed_in": "r²SCAN", "starting_structure": "a calculated one from the Alexandria database"}, "values": {"r²SCAN_gap_without_the_coupling_eV": 3.41, "r²SCAN_gap_with_the_coupling_eV": 3.24, "valence_top_at": "zone-boundary point k = (0, 0, 1)", "conduction_bottom_at": "zone-boundary point k = (0.5, 0, 0.5)", "valence_spin_splitting_meV": 0, "valence_spin_splitting_coefficient_α_eV_Å": 0, "conduction_spin_splitting_meV": 0, "conduction_spin_splitting_coefficient_α_eV_Å": 0}, "ground_state": {"method": "r²SCAN", "program": "dft", "energy_above_hull_meV_per_atom": 108, "magnetic_order": "none"}, "notes_on_the_results": {"notes": ["Without the coupling, neither edge is a threefold level that lies clear of the other bands, so no split-off energy is given."]}, "run_times": {"this_property": ["r²SCAN+SOC single point with band energies (7 atoms, 72 k-points, with a search for the band edges over many further k-points): 7 s on 16 vCPUs (Intel Xeon)."]}}